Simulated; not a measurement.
{"formula": "RbScCr2O8", "space_group": "Pnma", "property": "band gap", "method": {"name": "HSE06, without phonons or spin–orbit coupling, but for the values that name the coupling", "program": "dft", "known_error": "We have no test on chromates, and in our tests on 35 oxides of other early transition metals with wide gaps, HSE06 lay 1.0 eV above the measured edge of absorption on average."}, "notes": ["The chromate ion also absorbs light below this gap, by an excitation within the ion, so the gap is no edge of absorption.", "HSE06's band edges were sought on its k-mesh, at points where the ground state's bands lie at or near their edges, and where its own levels pointed to a narrower gap. So a place that symmetry doesn't fix is usually taken from those bands, and is only rough.", "Coordinates of k are in the reciprocal axes of the conventional cell."], "caution": "The crystal's structure or ground state is in some doubt; see the notes after the results.", "structure": {"cell": {"a": 15.548, "b": 5.689, "c": 8.365}, "sites": [["Rb", "4c", 0.2109, 0.25, 0.0034], ["Sc", "4c", 0.4452, 0.25, 0.2342], ["Cr", "4c", 0.1216, 0.25, 0.537], ["Cr", "4c", 0.4163, 0.25, 0.6439], ["O", "4c", 0.0221, 0.25, 0.4721], ["O", "4c", 0.1873, 0.25, 0.3918], ["O", "4c", 0.3331, 0.25, 0.7543], ["O", "4c", 0.383, 0.25, 0.4547], ["O", "8d", 0.0266, 0.511, 0.1764], ["O", "8d", 0.1379, 0.0095, 0.6476]], "relaxed_in": "r²SCAN", "starting_structure": "a calculated one from the Materials Cloud three-dimensional crystals database, as copied in the data set Massive Atomic Diversity"}, "values": {"band_gap_eV": 4.0, "gap_type": "indirect", "valence_top_at": "near k = (0, 0, 0.33)", "conduction_bottom_at": "near k = (0, 0.22, 0.5)", "least_direct_gap_eV": 4.06, "least_direct_gap_at": "near k = (0, 0.13, 0.5)", "band_gap_with_spin_orbit_eV": 4.0}, "ground_state": {"method": "r²SCAN", "program": "dft", "energy_above_hull_meV_per_atom": 6, "band_gap_eV": 2.87, "magnetic_order": "none"}, "notes_on_the_results": {"notes": ["At their nearest, the two edges' k-points lie 0.27 Å⁻¹ apart.", "Spin–orbit coupling doesn't change the gap in r²SCAN on this structure, and so is taken not to change HSE06's.", "The remaining notes are on the crystal's structure and ground state.", "The crystal lies 6 meV per atom above another structure of this formula, one from Alexandria in space group P-3."]}, "run_times": {"this_property": ["HSE06 single point with band energies (48 atoms, 18 k-points, bands at 8 k-points): 66 s on 32 vCPUs (Intel Xeon).", "r²SCAN+SOC single point with band energies (48 atoms, 12 k-points, with a search for the band edges over many further k-points): 22 s on 16 vCPUs (AMD EPYC).", "Together these used 41 vCPU-minutes.", "Of these, the runs added for a study of the band edges with spin–orbit coupling (methods run: r²SCAN+SOC) used 5.9 vCPU-minutes.", "A calculation may also rest on runs that weren't added for it."]}}